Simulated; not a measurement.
{"formula": "Tl2Mn2ZrSe4", "space_group": "C2/m", "property": "band gap", "method": {"name": "HSE06, without phonons or spin–orbit coupling", "program": "dft", "known_error": "In our tests on 44 magnetic insulators of 3d metals, HSE06 missed the measured gap, mostly an edge of absorption, by 0.7 eV on average, and was usually too wide."}, "notes": ["Whether the gap is direct is judged in the zone of the magnetic cell, which is twice as large as the crystal's primitive cell and folds its bands.", "Spin–orbit coupling, which is left out, may narrow or close this gap.", "In our tests on 202 insulators with thallium, it took 0.15 eV off the gap in the median, and up to 1.0.", "HSE06 can hold up moments and open a false gap in a compound that is really a metal, as many with one d electron or a mixed valence are.", "HSE06 with spin–orbit coupling isn't set up here for magnets.", "The remaining notes are on the crystal's structure and ground state.", "r²SCAN can give a metal moments that are too large, or that the real one lacks, and can choose the wrong order."], "caution": "The crystal's structure or ground state is in some doubt; see the notes after the results.", "values": {"band_gap_eV": 0.14, "gap_type": "indirect", "least_direct_gap_eV": 0.3, "band_gap_with_spin_orbit_eV": null}, "structure": {"cell": {"a": 14.588, "b": 3.973, "c": 8.003, "beta": 106.27}, "sites": [["Tl", "4i", 0.1303, 0, 0.5467], ["Mn", "4i", 0.3302, 0, 0.0236], ["Zr", "2a", 0, 0, 0], ["Se", "4i", 0.1989, 0, 0.177], ["Se", "4i", 0.4881, 0, 0.2383]], "relaxed_in": "r²SCAN", "starting_structure": "a calculated one from the Alexandria database"}, "ground_state": {"method": "r²SCAN", "program": "dft", "energy_above_hull_meV_per_atom": 57, "band_gap_eV": 0.0, "band_gap_with_spin_orbit_eV": 0.0, "magnetic_order": "antiferromagnetic"}, "notes_on_the_results": {"notes": ["The remaining notes are on the crystal's structure and ground state.", "The ground state's bands, in r²SCAN, touch or overlap only slightly, and that functional can close a real gap.", "Spin–orbit coupling takes the ground state's density of states at the Fermi level from 0.11 to 0.20 per eV per atom."]}, "run_times": {"this_property": ["HSE06 single point with band energies, 4 runs (18 atoms, 40 k-points, spin-polarised): from 70 s (bands at 7 k-points) to 2.3 min (bands at 9 k-points) on 32 vCPUs, summing to 6.8 min.", "PBEsol+U single point, 2 runs (18 atoms, 6 k-points, spin-polarised): 14 to 16 s each on 4 vCPUs (Intel Xeon).", "PBEsol+U search for the lowest filling of the orbitals (18 atoms, 6 k-points, spin-polarised, light settings): 31 s on 4 vCPUs (Intel Xeon).", "Together these used 3.7 vCPU-hours."]}}